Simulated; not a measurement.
{"formula": "V5Mn4Ir", "space_group": "P4/mmm", "property": "relaxed structure and formation energy", "method": {"name": "r²SCAN", "program": "dft", "known_error": "On magnetic metals in our tests, it missed measured formation enthalpies by 0.08 eV per atom and volumes by 2% on average. Its competing phases and elements may have used any of our builds. Put on one zero, their energies agreed within 0.13 meV per atom in nine of ten, but about one magnetic run in fifty ended in another state."}, "notes": ["A learned potential took the relaxation's first steps, and DFT finished it. No distortion of lower symmetry was looked for, except any that an order of spins or orbitals brings, so the crystal may be unstable against one.", "The values with spin–orbit coupling rest on a further run, with no atom moved and the spins started along c. All the others leave it out.", "The hull is built from a list of measured and predicted phases of these elements, in the same method. Most of those were relaxed by a learned potential and then loosely by DFT, which in a few left the potential's cell as it was.", "In our tests the cohesive energies of 22 transition metals missed by 0.4 eV per atom on average, and a compound carries its elements' errors in proportion.", "The states at the Fermi level are averaged over about 0.1 eV.", "A label such as V1 counts that element's sites, in the structure's order.", "The formation energy is relative to bcc V, antiferromagnetic δ-Mn (lower in r²SCAN than its usual form) and fcc Ir.", "Our list of phases has no other structure of this formula, so none was compared.", "r²SCAN can give a metal moments that are too large, or that the real one lacks, and can choose the wrong order.", "r²SCAN's large moments on V made several metals' volumes over 5% too large in our tests."], "structure": {"cell": {"a": 2.97, "c": 15.245}, "sites": [["V", "1a", 0, 0, 0], ["V", "2g", 0, 0, 0.1977], ["V", "2g", 0, 0, 0.3943], ["Mn", "2h", 0.5, 0.5, 0.0985], ["Mn", "2h", 0.5, 0.5, 0.2949], ["Ir", "1d", 0.5, 0.5, 0.5]], "relaxed_in": "r²SCAN", "before_relaxation": {"source": "a calculated one from the Alexandria database", "space_group": "P4/mmm", "cell": {"a": 2.883, "c": 14.768}, "sites": [["V", "1a", 0, 0, 0], ["V", "2g", 0, 0, 0.1935], ["V", "2g", 0, 0, 0.3844], ["Mn", "2h", 0.5, 0.5, 0.0972], ["Mn", "2h", 0.5, 0.5, 0.2918], ["Ir", "1d", 0.5, 0.5, 0.5]]}}, "values": {"formation_energy_eV_per_atom": -0.272, "energy_above_hull_meV_per_atom": 61, "cohesive_energy_eV_per_atom": 4.61, "band_gap_eV": 0.0, "states_at_fermi_level_per_eV_per_atom": 0.58, "unenhanced_sommerfeld_coefficient_mJ_per_K2_per_mol_of_atoms": 1.37, "density_g_per_cm3": 8.23, "volume_Å3_per_atom": 13.45, "magnetic_order": "ferrimagnetic", "kind_of_order_is_decided_in_this_method": true, "net_moment_μB_per_formula_unit": 0.06, "formation_energy_with_spin_orbit_eV_per_atom": -0.272, "band_gap_with_spin_orbit_eV": 0.0, "states_at_fermi_level_with_spin_orbit_per_eV_per_atom": 0.59, "dimensions_of_bonding": 3, "is_polar": false, "nearest_neighbours_Å": {"V–Mn": 2.57, "V–Ir": 2.65}, "neighbours": {"V1": "8 Mn at 2.58 Å and 6 V (4 at 2.97 and 2 at 3.01 Å)", "V2": "8 Mn (4 at 2.57 and 4 at 2.59 Å) and 6 V (4 at 2.97, 1 at 3.00 and 1 at 3.01 Å)", "V3": "4 Mn at 2.59 Å, 4 Ir at 2.65 Å and 6 V (4 at 2.97, 1 at 3.00 and 1 at 3.22 Å)", "Mn1": "8 V (4 at 2.58 and 4 at 2.59 Å) and 6 Mn (4 at 2.97, 1 at 2.99 and 1 at 3.00 Å)", "Mn2": "8 V (4 at 2.57 and 4 at 2.59 Å) and 5 Mn (4 at 2.97 and 1 at 2.99 Å)", "Ir": "8 V at 2.65 Å and 4 Ir at 2.97 Å"}, "shortest_distances_of_other_pairs_Å": {"Mn–Ir": 3.13}, "lowest_mixture_of_other_formulas": [{"formula": "VMn", "space_group": "Pm-3m", "share_of_atoms": 0.6, "formation_energy_eV_per_atom": -0.224, "structure_is_from": "the Materials Project"}, {"formula": "V3Ir", "space_group": "Pm-3n", "share_of_atoms": 0.267, "formation_energy_eV_per_atom": -0.563, "structure_is_from": "the Materials Project"}, {"formula": "Mn3Ir", "space_group": "Pm-3m", "share_of_atoms": 0.133, "formation_energy_eV_per_atom": -0.363, "structure_is_by_analogy": true}], "energy_above_that_mixture_meV_per_atom": 61}, "run_times": {"relaxation_and_ground_state": ["The learned potential PET-OMat, first guess at the structure, which DFT may not use (10 atoms): 10 s on 4 vCPUs (AMD EPYC).", "r²SCAN single point (10 atoms, 72 k-points, spin-polarised): 41 s on 4 vCPUs (AMD EPYC).", "r²SCAN single point, 2 runs (20 atoms, spin-polarised, light settings): 97 s (200 k-points) and 2.4 min (196 k-points) on 16 vCPUs (AMD EPYC).", "r²SCAN relaxation, 3 runs (10 atoms): from 16 s (324 k-points, 6 steps) to 26 s (324 k-points, spin-polarised, 9 steps) on 16 vCPUs (AMD EPYC), summing to 61 s.", "r²SCAN single point, 75 runs (10 atoms): from 11 s (507 k-points, light settings) to 75 s (507 k-points, spin-polarised, light settings) on 4 vCPUs (AMD EPYC), summing to 48 min.", "r²SCAN single point, 7 runs (20 atoms, 196 k-points, spin-polarised, light settings): 13 to 17 s each on 16 vCPUs (AMD EPYC), summing to 1.9 min.", "r²SCAN single point with band energies (10 atoms, 676 k-points, bands at 169 k-points, spin-polarised): 17 s on 16 vCPUs (AMD EPYC).", "r²SCAN single point with density of states (10 atoms, 162 k-points, 1,296-point k-mesh for the density of states, spin-polarised): 14 s on 16 vCPUs (AMD EPYC).", "r²SCAN+SOC single point with density of states (10 atoms, 162 k-points, 1,296-point k-mesh for the density of states): 29 s on 16 vCPUs (AMD EPYC).", "Together these used 5.4 vCPU-hours."]}}